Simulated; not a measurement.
{"material": "VP₄ on AlGaAs₂(001)", "family": "metallic compounds on III–V and II–VI semiconductors", "design": {"semiconductor": "AlGaAs2", "face": "(001)", "contact": "VP4"}, "name": "VP₄ on AlGaAs₂(001)", "semiconductor": "AlGaAs2", "semiconductor_face": "(001)", "contact": "VP4", "contact_structure": "relaxed from COD 1536132", "contact_space_group": "C2/c", "spin": "none, so any magnetic order is left out", "terminating_element": null, "segregated_element": null, "method": "Periodic cells of alternating semiconductor and contact, each with two interfaces and its own orientation of the contact, which takes the strain. The learned potential PET-MAD chose each cell's endings and arrangement. Our DFT code then relaxed all but the semiconductor's middle in r²SCAN (PAW, 480 eV). A barrier joins r²SCAN's Fermi level to the bulk's HSE06 band edges through the electrostatic potential in that middle, with spin–orbit coupling in the valence edge. It and the interface energy are means of the cell's two interfaces. The interface energy is against the bulk semiconductor and the strained contact, whose strain energy is the learned potential's, at the chemical potentials given, which are in the middle of any range that is left free, and against the pure element for any added atoms. That with no reservoir has each cell at the potentials that favour it least, of those that the two crystals allow with the difference between the two mixed elements held as given. A relaxation has settled once its forces are under 0.12 eV/Å and the next step promises under 0.03 eV, or once they are under 0.35 eV/Å and two steps have gained under 0.03 eV.", "check_against_measurements": {"summary": "This method failed its comparison with measurements on such contacts. Against 47 published barriers of cleanly laid contacts on III–V crystals, nearly all pure metals and two on an antimony-covered face, it was 0.30 eV off (root mean square), and 0.19 eV too low on average. The difference between two contacts on one crystal was 0.22 eV off, which is worse than the 0.17 eV of predicting none, though the difference between two semiconductors under one metal did beat that. These compounds, the ordered alloys and interface energies are unchecked. So these values are this method's, and aren't known to be a real contact's.", "properties": {}}, "notes": ["arsenic's chemical potential is against its layers as r²SCAN relaxed them, which lie much further apart than in grey arsenic", "every interface is clean and at 0 K; the search lets the outer 3 to 4 Å of each crystal mix, which for a reactive metal can take up most or all of the contact, as that may be only 11 Å thick", "the search is short and can miss the lowest arrangement, and the barriers have no image lowering or band bending", "the k-mesh is shifted to leave out the zone's centre, so states at a band's very edge aren't sampled; a negative barrier means that the Fermi level lies in the band, and its size is rough", "VASP supplied the band edges' small steps from the k-mesh to the true extrema, and the spin–orbit shift", "the two mixed elements' chemical potentials differ as the energies of formation of AlAs and GaAs do, or as nearly as the contact allows", "AlGaAs₂ is an ordered crystal, which stands for the alloy with equal parts", "a parent compound's calculated gap is 0.2 to 0.4 eV too narrow, so this crystal's is probably narrower than the real alloy's"], "caution": "Some of these results are doubtful; see the notes after them.", "electron_barrier_eV": 0.99, "hole_barrier_eV": 0.75, "hse06_band_gap_eV": 1.74, "interface_energy_J_per_m2": 1.05, "interface_energy_with_no_reservoir_J_per_m2": 1.35, "values_are": "means over the cells", "cells_without_a_result": 0, "barrier_standard_error_eV": 0.08, "barrier_standard_error_is": "from the 0.14 eV by which such a contact's cells usually scatter", "chemical_potentials_against_the_elements_eV": {"Al": -0.79, "Ga": -0.45, "As": -0.45, "V": -1.02, "P": -0.25}, "cells": [{"contact_face": "(010)", "contact_strains_percent": [0.7, -2.5], "area_angstrom2": 112.8, "formula": "Al28As56Ga35P67V16", "electron_barrier_eV": 0.96, "hole_barrier_eV": 0.78, "interface_energy_J_per_m2": 1.22, "rough_electron_barriers_at_the_semiconductors_upper_and_lower_faces_from_the_field_in_its_middle_eV": [1.09, 0.83], "k_mesh": [4, 2, 1], "largest_force_eV_per_angstrom": 0.099, "relaxation_settled": true, "thickest_mixed_layer_angstrom": 0.2, "contact_atoms": 83, "contact_atoms_over_3.6_angstrom_from_the_semiconductors": 54, "structure_from_the_learned_potential": {"lattice_angstrom": [[-8.029, -4.015, 0.0], [4.015, -12.044, 0.0], [2.147, -5.701, 36.21]], "species": ["V", "V", "V", "V", "P", "V", "V", "V", "V", "P", "P", "P", "P", "P", "P", "P", "P", "P", "P", "P", "Ga", "Ga", "P", "Ga", "Ga", "Ga", "Ga", "Ga", "As", "As", "As", "As", "As", "As", "As", "Al", "Al", "Al", "Al", "Al", "Al", "Al", "As", "As", "As", "As", "As", "As", "As", "Ga", "Ga", "Ga", "Ga", "Ga", "Ga", "Ga", "As", "As", "As", "As", "As", "As", "As", "Al", "Al", "Al", "Al", "Al", "Al", "Al", "As", "As", "As", "As", "As", "As", "As", "Ga", "Ga", "Ga", "Ga", "Ga", "Ga", "Ga", "As", "As", "As", "As", "As", "As", "As", "Al", "Al", "Al", "Al", "Al", "Al", "Al", "As", "As", "As", "As", "As", "As", "As", "Ga", "Ga", "Ga", "Ga", "Ga", "Ga", "Ga", "As", "As", "As", "As", "As", "As", "As", "Al", "Al", "Al", "Al", "Al", "Al", "Al", "As", "As", "As", "As", "As", "As", "As", "Ga", "Ga", "Ga", "Ga", "Ga", "Ga", "Ga", "P", "P", "P", "P", "P", "P", "P", "P", "P", "P", "P", "P", "P", "P", "P", "P", "P", "P", "P", "P", "P", "V", "V", "P", "V", "V", "V", "V", "V", "V", "P", "P", "P", "P", "P", "P", "P", "P", "P", "P", "P", "P", "P", "P", "P", "P", "P", "P", "P", "P", "P", "P", "P", "P", "P", "P", "P", "P", "P", "P", "P", "P"], "cartesian_positions_angstrom": [[-0.22, -3.528, -16.793], [-3.546, -8.473, -16.758], [-1.327, -14.452, -16.678], [1.662, -9.479, -16.663], [-5.896, -8.212, -16.0], [-5.096, -10.629, -15.427], [-7.144, -4.561, -15.396], [-1.807, -6.076, -15.351], [0.445, -12.05, -15.347], [-3.024, -14.302, -15.211], [-1.766, -8.518, -15.184], [-4.742, -13.013, -14.935], [-1.785, -3.598, -14.96], [-3.732, -2.465, -14.803], [0.08, -9.684, -14.777], [2.716, -12.173, -14.802], [-5.983, -6.57, -14.54], [0.599, -6.261, -14.317], [-3.543, -9.393, -14.208], [-3.866, -6.024, -13.925], [1.008, -4.284, -13.145], [-4.135, -11.746, -12.988], [-0.94, -3.064, -12.965], [-4.29, -3.933, -12.926], [0.014, -12.042, -12.931], [0.261, -8.086, -12.887], [-0.366, -0.673, -12.672], [-3.737, -7.837, -12.454], [-2.071, -12.025, -11.596], [-6.268, -4.051, -11.491], [-2.342, -3.89, -11.329], [2.12, -8.053, -11.321], [-1.666, -8.026, -11.3], [1.814, -12.038, -11.24], [-5.753, -8.101, -11.138], [-2.14, -14.031, -10.08], [-1.962, -10.083, -9.993], [-1.905, -5.995, -9.97], [-6.022, -5.981, -9.952], [2.038, -10.027, -9.887], [-5.95, -10.124, -9.837], [-2.146, -1.955, -9.812], [-3.973, -5.985, -8.579], [-0.025, -2.007, -8.544], [0.002, -10.056, -8.525], [-0.167, -14.049, -8.525], [-3.926, -10.067, -8.497], [0.038, -5.98, -8.495], [-4.004, -14.05, -8.497], [-3.987, -8.012, -7.126], [-0.014, -8.03, -7.105], [-4.035, -4.01, -7.1], [0.002, -0.013, -7.093], [-0.024, -12.046, -7.087], [0.015, -3.986, -7.07], [-3.99, -12.048, -7.059], [2.002, -8.03, -5.679], [-5.993, -8.022, -5.68], [-6.026, -4.025, -5.666], [-1.999, -12.045, -5.641], [-2.006, -8.024, -5.672], [-2.015, -4.007, -5.679], [2.001, -12.051, -5.68], [2.007, -10.037, -4.256], [-6.022, -10.037, -4.256], [-6.022, -6.022, -4.256], [-2.007, -14.051, -4.256], [-2.007, -10.037, -4.256], [-2.007, -6.022, -4.256], [-2.007, -2.007, -4.256], [-4.015, -14.051, -2.844], [-4.015, -10.037, -2.844], [-4.015, -6.022, -2.844], [-4.015, -2.007, -2.844], [0.0, -10.037, -2.844], [0.0, -6.022, -2.844], [0.0, -2.007, -2.844], [-4.015, -12.044, -1.422], [-4.015, -8.029, -1.422], [-4.015, -4.015, -1.422], [0.0, -12.044, -1.422], [0.0, -8.029, -1.422], [0.0, -4.015, -1.422], [0.0, 0.0, -1.422], [2.007, -8.029, 0.0], [-6.022, -8.029, 0.0], [-6.022, -4.015, 0.0], [-2.007, -12.044, 0.0], [-2.007, -8.029, 0.0], [-2.007, -4.015, 0.0], [2.007, -12.044, 0.0], [2.007, -10.037, 1.411], [-6.022, -10.037, 1.411], [-6.022, -6.022, 1.411], [-2.007, -14.051, 1.411], [-2.007, -10.037, 1.411], [-2.007, -6.022, 1.411], [-2.007, -2.007, 1.411], [-4.015, -14.051, 2.822], [-4.015, -10.037, 2.822], [-4.015, -6.022, 2.822], [-4.015, -2.007, 2.822], [0.0, -10.037, 2.822], [0.0, -6.022, 2.822], [0.0, -2.007, 2.822], [-4.015, -12.044, 4.245], [-4.015, -8.029, 4.245], [-4.015, -4.015, 4.245], [0.0, -12.044, 4.245], [0.0, -8.029, 4.245], [0.0, -4.015, 4.245], [0.0, 0.0, 4.245], [2.007, -8.08, 5.654], [-6.023, -8.065, 5.658], [-6.01, -3.954, 5.669], [-2.007, -12.034, 5.65], [-2.011, -8.019, 5.706], [-2.006, -4.029, 5.675], [1.998, -12.056, 5.702], [-5.958, -6.007, 6.991], [1.947, -6.093, 7.053], [-2.082, -10.063, 7.073], [-2.013, -2.042, 7.1], [2.043, -10.047, 7.117], [-1.979, -13.977, 7.118], [-1.982, -5.998, 7.143], [0.056, -2.038, 8.364], [-0.053, -10.051, 8.488], [-4.103, -10.052, 8.47], [-4.004, -5.952, 8.507], [-3.977, -14.039, 8.561], [0.001, -6.122, 8.582], [-3.984, -2.04, 8.613], [0.905, -3.962, 9.604], [-7.186, -4.112, 9.623], [-4.684, -7.972, 9.701], [0.159, -12.015, 9.878], [-4.743, -4.034, 9.912], [-4.38, -12.033, 10.001], [-0.467, -8.225, 10.069], [1.891, -11.57, 11.595], [1.67, -6.585, 11.641], [-3.039, -10.826, 11.637], [-0.318, -0.68, 11.664], [-0.326, -5.641, 11.708], [-1.289, -12.075, 11.798], [-2.204, -8.69, 11.924], [-4.079, -7.624, 11.944], [2.735, -9.525, 11.977], [-1.28, -2.598, 12.007], [0.59, -3.687, 12.041], [0.805, -8.527, 12.128], [-2.171, -14.017, 12.21], [-4.556, -3.492, 12.298], [-5.706, -5.039, 13.537], [1.205, -12.349, 13.609], [-5.63, -9.993, 13.646], [-3.833, -11.263, 13.656], [-7.629, -4.028, 13.676], [-0.85, -6.348, 13.716], [-0.572, -11.111, 13.703], [-5.646, -7.549, 13.795], [-2.747, -2.748, 13.905], [-2.515, -5.045, 13.974], [-3.776, -13.694, 13.873], [-0.758, -8.733, 13.935], [0.799, -6.14, 15.329], [-4.235, -5.149, 15.39], [2.784, -12.173, 15.294], [-2.211, -11.153, 15.331], [-1.136, -2.525, 15.623], [-2.135, -13.574, 15.53], [0.851, -8.556, 15.615], [-4.142, -7.531, 15.597], [0.718, -3.713, 15.579], [-4.336, -2.748, 15.616], [2.665, -9.756, 15.556], [-2.325, -8.761, 15.629], [-2.726, -5.107, 17.196], [-7.718, -4.134, 17.032], [-0.71, -11.114, 17.124], [-5.647, -10.123, 17.018], [-0.804, -6.165, 17.03], [-5.802, -5.19, 17.152], [1.172, -12.213, 17.03], [-3.741, -11.169, 17.091], [-4.764, -8.178, 17.662], [-1.802, -3.16, 17.73], [-2.786, -14.217, 17.549], [0.264, -9.202, 17.716], [-6.692, -7.13, 17.711], [-3.746, -2.092, 17.677], [-4.675, -13.133, 17.58], [-1.649, -8.101, 17.704], [1.729, -6.804, 19.03], [-3.288, -5.702, 19.299], [-0.385, -0.767, 19.057], [-1.329, -11.74, 19.211], [-0.093, -5.532, 19.017], [-5.222, -4.499, 19.203], [1.802, -11.606, 19.062], [-3.176, -10.466, 19.193]]}, "structure_relaxed_in_r2scan": {"lattice_angstrom": [[-8.029, -4.015, 0.0], [4.015, -12.044, 0.0], [2.158, -5.664, 36.205]], "species": ["V", "V", "V", "V", "P", "V", "V", "V", "V", "P", "P", "P", "P", "P", "P", "P", "P", "P", "P", "P", "Ga", "Ga", "P", "Ga", "Ga", "Ga", "Ga", "Ga", "As", "As", "As", "As", "As", "As", "As", "Al", "Al", "Al", "Al", "Al", "Al", "Al", "As", "As", "As", "As", "As", "As", "As", "Ga", "Ga", "Ga", "Ga", "Ga", "Ga", "Ga", "As", "As", "As", "As", "As", "As", "As", "Al", "Al", "Al", "Al", "Al", "Al", "Al", "As", "As", "As", "As", "As", "As", "As", "Ga", "Ga", "Ga", "Ga", "Ga", "Ga", "Ga", "As", "As", "As", "As", "As", "As", "As", "Al", "Al", "Al", "Al", "Al", "Al", "Al", "As", "As", "As", "As", "As", "As", "As", "Ga", "Ga", "Ga", "Ga", "Ga", "Ga", "Ga", "As", "As", "As", "As", "As", "As", "As", "Al", "Al", "Al", "Al", "Al", "Al", "Al", "As", "As", "As", "As", "As", "As", "As", "Ga", "Ga", "Ga", "Ga", "Ga", "Ga", "Ga", "P", "P", "P", "P", "P", "P", "P", "P", "P", "P", "P", "P", "P", "P", "P", "P", "P", "P", "P", "P", "P", "V", "V", "P", "V", "V", "V", "V", "V", "V", "P", "P", "P", "P", "P", "P", "P", "P", "P", "P", "P", "P", "P", "P", "P", "P", "P", "P", "P", "P", "P", "P", "P", "P", "P", "P", "P", "P", "P", "P", "P", "P"], "cartesian_positions_angstrom": [[-0.215, -3.55, -16.779], [-3.555, -8.478, -16.732], [-1.357, -14.481, -16.652], [1.637, -9.561, -16.668], [-5.889, -8.175, -16.034], [-5.09, -10.676, -15.379], [-7.158, -4.577, -15.395], [-1.81, -6.069, -15.323], [0.421, -12.08, -15.355], [-3.058, -14.304, -15.221], [-1.76, -8.515, -15.213], [-4.764, -13.03, -14.9], [-1.79, -3.617, -14.938], [-3.726, -2.476, -14.799], [0.061, -9.7, -14.763], [2.698, -12.15, -14.856], [-5.992, -6.577, -14.536], [0.602, -6.268, -14.314], [-3.518, -9.451, -14.168], [-3.884, -6.006, -13.922], [1.014, -4.284, -13.141], [-4.14, -11.711, -12.955], [-0.93, -3.072, -12.958], [-4.29, -3.915, -12.918], [0.0, -12.034, -12.928], [0.237, -8.109, -12.901], [-0.298, -0.68, -12.721], [-3.73, -7.848, -12.469], [-2.081, -12.028, -11.563], [-6.254, -4.041, -11.466], [-2.343, -3.889, -11.317], [2.094, -8.046, -11.312], [-1.668, -8.024, -11.29], [1.861, -12.025, -11.285], [-5.75, -8.087, -11.138], [-2.134, -14.029, -10.056], [-1.963, -10.08, -9.985], [-1.903, -5.987, -9.968], [-6.016, -5.972, -9.94], [2.042, -10.033, -9.897], [-5.958, -10.116, -9.838], [-2.138, -1.933, -9.836], [-3.967, -5.988, -8.567], [-0.027, -2.005, -8.543], [0.007, -10.058, -8.52], [-0.151, -14.04, -8.518], [-3.932, -10.064, -8.493], [0.037, -5.979, -8.484], [-4.01, -14.049, -8.488], [-3.989, -8.013, -7.124], [-0.013, -8.031, -7.108], [-4.03, -4.009, -7.101], [0.002, -0.014, -7.095], [-0.021, -12.044, -7.082], [0.015, -3.982, -7.071], [-3.992, -12.047, -7.062], [2.002, -8.029, -5.681], [-5.995, -8.02, -5.68], [-6.026, -4.024, -5.669], [-2.002, -12.044, -5.644], [-2.005, -8.024, -5.674], [-2.014, -4.005, -5.679], [2.003, -12.051, -5.679], [2.007, -10.037, -4.256], [-6.022, -10.037, -4.256], [-6.022, -6.022, -4.256], [-2.007, -14.051, -4.256], [-2.007, -10.037, -4.256], [-2.007, -6.022, -4.256], [-2.007, -2.007, -4.256], [-4.015, -14.051, -2.844], [-4.015, -10.037, -2.844], [-4.015, -6.022, -2.844], [-4.015, -2.007, -2.844], [0.0, -10.037, -2.844], [0.0, -6.022, -2.844], [0.0, -2.007, -2.844], [-4.015, -12.044, -1.422], [-4.015, -8.029, -1.422], [-4.015, -4.015, -1.422], [0.0, -12.044, -1.422], [0.0, -8.029, -1.422], [0.0, -4.015, -1.422], [0.0, 0.0, -1.422], [2.007, -8.029, 0.0], [-6.022, -8.029, 0.0], [-6.022, -4.015, 0.0], [-2.007, -12.044, 0.0], [-2.007, -8.029, 0.0], [-2.007, -4.015, 0.0], [2.007, -12.044, 0.0], [2.007, -10.037, 1.411], [-6.022, -10.037, 1.411], [-6.022, -6.022, 1.411], [-2.007, -14.051, 1.411], [-2.007, -10.037, 1.411], [-2.007, -6.022, 1.411], [-2.007, -2.007, 1.411], [-4.015, -14.051, 2.822], [-4.015, -10.037, 2.822], [-4.015, -6.022, 2.822], [-4.015, -2.007, 2.822], [0.0, -10.037, 2.822], [0.0, -6.022, 2.822], [0.0, -2.007, 2.822], [-4.015, -12.044, 4.245], [-4.015, -8.029, 4.245], [-4.015, -4.015, 4.245], [0.0, -12.044, 4.245], [0.0, -8.029, 4.245], [0.0, -4.015, 4.245], [0.0, 0.0, 4.245], [2.008, -8.08, 5.641], [-6.023, -8.066, 5.647], [-6.011, -3.96, 5.663], [-2.007, -12.034, 5.641], [-2.013, -8.02, 5.697], [-2.008, -4.027, 5.662], [1.999, -12.062, 5.689], [-5.961, -6.016, 6.996], [1.942, -6.095, 7.046], [-2.073, -10.067, 7.074], [-2.009, -2.041, 7.095], [2.038, -10.051, 7.101], [-1.967, -13.979, 7.107], [-1.987, -5.999, 7.13], [0.052, -2.042, 8.37], [-0.038, -10.05, 8.478], [-4.104, -10.069, 8.463], [-4.004, -5.961, 8.502], [-3.977, -14.065, 8.539], [-0.009, -6.126, 8.568], [-3.975, -2.036, 8.599], [0.883, -3.977, 9.615], [-7.188, -4.116, 9.638], [-4.694, -7.996, 9.714], [0.168, -12.01, 9.875], [-4.744, -4.027, 9.902], [-4.335, -12.057, 9.967], [-0.472, -8.214, 10.053], [1.891, -11.574, 11.588], [1.658, -6.57, 11.665], [-3.042, -10.827, 11.618], [-0.332, -0.697, 11.663], [-0.323, -5.616, 11.731], [-1.278, -12.043, 11.781], [-2.218, -8.707, 11.889], [-4.024, -7.53, 11.926], [2.707, -9.537, 11.931], [-1.288, -2.622, 12.002], [0.614, -3.677, 12.076], [0.791, -8.522, 12.12], [-2.166, -13.971, 12.23], [-4.554, -3.458, 12.271], [-5.681, -5.005, 13.528], [1.215, -12.334, 13.622], [-5.625, -9.973, 13.65], [-3.837, -11.269, 13.657], [-7.633, -4.036, 13.671], [-0.874, -6.367, 13.713], [-0.57, -11.119, 13.705], [-5.637, -7.492, 13.81], [-2.755, -2.735, 13.874], [-2.526, -5.054, 13.976], [-3.778, -13.693, 13.869], [-0.766, -8.75, 13.94], [0.785, -6.129, 15.335], [-4.251, -5.146, 15.393], [2.808, -12.148, 15.308], [-2.204, -11.139, 15.325], [-1.146, -2.522, 15.618], [-2.116, -13.556, 15.538], [0.858, -8.541, 15.6], [-4.152, -7.527, 15.604], [0.726, -3.693, 15.568], [-4.339, -2.756, 15.615], [2.666, -9.743, 15.57], [-2.337, -8.759, 15.636], [-2.74, -5.106, 17.189], [-7.718, -4.14, 17.064], [-0.706, -11.103, 17.124], [-5.64, -10.116, 17.029], [-0.823, -6.17, 17.022], [-5.8, -5.201, 17.185], [1.193, -12.191, 17.047], [-3.724, -11.146, 17.084], [-4.77, -8.17, 17.667], [-1.801, -3.16, 17.728], [-2.779, -14.206, 17.546], [0.269, -9.179, 17.715], [-6.71, -7.142, 17.732], [-3.743, -2.082, 17.668], [-4.667, -13.117, 17.582], [-1.655, -8.1, 17.699], [1.73, -6.803, 19.03], [-3.289, -5.688, 19.301], [-0.373, -0.758, 19.092], [-1.325, -11.733, 19.199], [-0.108, -5.55, 19.002], [-5.223, -4.498, 19.229], [1.807, -11.589, 19.073], [-3.172, -10.449, 19.184]]}}, {"contact_face": "(20-1)", "contact_strains_percent": [3.6, 3.1], "area_angstrom2": 64.5, "formula": "Al19As32Ga16P40V9", "electron_barrier_eV": 0.99, "hole_barrier_eV": 0.75, "interface_energy_J_per_m2": 1.15, "rough_electron_barriers_at_the_semiconductors_upper_and_lower_faces_from_the_field_in_its_middle_eV": [1.18, 0.8], "k_mesh": [4, 4, 1], "largest_force_eV_per_angstrom": 0.075, "relaxation_settled": true, "thickest_mixed_layer_angstrom": 0.8, "contact_atoms": 49, "contact_atoms_over_3.6_angstrom_from_the_semiconductors": 31, "structure_from_the_learned_potential": {"lattice_angstrom": [[8.029, 0.0, 0.0], [0.0, 8.029, 0.0], [-3.048, -3.365, 36.613]], "species": ["P", "P", "V", "P", "P", "P", "P", "V", "P", "P", "P", "Al", "P", "P", "P", "Al", "Al", "Al", "As", "As", "As", "As", "Ga", "Ga", "Ga", "Ga", "As", "As", "As", "As", "Al", "Al", "Al", "Al", "As", "As", "As", "As", "Ga", "Ga", "Ga", "Ga", "As", "As", "As", "As", "Al", "Al", "Al", "Al", "As", "As", "As", "As", "Ga", "Ga", "Ga", "Ga", "As", "As", "As", "As", "Al", "Al", "Al", "Al", "As", "As", "As", "As", "Ga", "Ga", "Ga", "Ga", "As", "As", "As", "As", "Al", "Al", "Al", "P", "P", "V", "P", "P", "P", "P", "V", "P", "P", "P", "P", "V", "P", "P", "P", "P", "V", "P", "P", "P", "P", "V", "P", "P", "P", "P", "V", "P", "P", "P", "P", "V", "P", "P"], "cartesian_positions_angstrom": [[0.279, 5.212, -14.028], [2.745, 7.718, -14.027], [2.141, 3.656, -13.709], [3.724, 1.704, -13.485], [6.3, 4.144, -13.424], [5.04, 5.816, -12.787], [7.939, 0.592, -12.726], [1.403, 6.568, -12.459], [3.13, 4.919, -12.012], [0.833, 2.614, -11.972], [4.396, 0.883, -11.525], [6.247, 7.427, -11.565], [6.996, 3.718, -11.367], [2.457, 8.036, -10.867], [7.844, 5.838, -10.828], [5.64, 2.229, -9.936], [2.666, 5.934, -9.833], [1.729, 1.932, -9.813], [0.468, 5.813, -8.581], [7.718, 1.835, -8.528], [4.631, 6.093, -8.511], [3.775, 2.266, -8.41], [4.02, 0.023, -7.17], [7.995, 7.898, -7.096], [7.989, 3.864, -7.106], [4.026, 4.248, -7.022], [6.0, -0.01, -5.672], [6.034, 4.013, -5.643], [2.011, -0.01, -5.721], [1.978, 4.033, -5.673], [6.022, 6.022, -4.256], [6.022, 2.007, -4.256], [2.007, 6.022, -4.256], [2.007, 2.007, -4.256], [0.0, 6.022, -2.844], [0.0, 2.007, -2.844], [4.015, 6.022, -2.844], [4.015, 2.007, -2.844], [0.0, 0.0, -1.422], [0.0, 4.015, -1.422], [4.015, 0.0, -1.422], [4.015, 4.015, -1.422], [6.022, 0.0, 0.0], [6.022, 4.015, 0.0], [2.007, 0.0, 0.0], [2.007, 4.015, 0.0], [6.022, 6.022, 1.411], [6.022, 2.007, 1.411], [2.007, 6.022, 1.411], [2.007, 2.007, 1.411], [0.0, 6.022, 2.822], [0.0, 2.007, 2.822], [4.015, 6.022, 2.822], [4.015, 2.007, 2.822], [0.0, 0.0, 4.245], [0.0, 4.015, 4.245], [4.015, 0.0, 4.245], [4.015, 4.015, 4.245], [6.032, 0.008, 5.673], [6.018, 4.031, 5.664], [1.998, -0.023, 5.688], [2.01, 3.996, 5.66], [6.0, 2.027, 7.07], [2.001, 2.001, 7.081], [6.051, 6.031, 7.088], [2.01, 5.979, 7.092], [4.031, 6.086, 8.472], [8.005, 2.007, 8.482], [4.001, 2.028, 8.497], [0.018, 5.93, 8.537], [4.09, 4.072, 9.856], [7.93, 8.016, 9.856], [4.076, 0.052, 9.976], [7.901, 3.915, 10.033], [2.054, 4.355, 11.21], [6.057, 7.554, 11.286], [1.902, 0.192, 11.305], [5.908, 3.789, 11.51], [6.01, 1.449, 12.699], [1.946, 6.259, 12.734], [1.668, 1.757, 13.144], [3.029, 3.599, 13.225], [4.128, 6.054, 13.611], [5.316, 4.035, 13.896], [7.602, 2.451, 14.122], [4.82, -0.021, 14.292], [0.761, 6.308, 14.838], [3.002, 0.954, 15.004], [2.695, 4.881, 15.257], [6.724, 5.439, 15.329], [4.099, 2.887, 15.586], [0.129, 1.652, 16.123], [5.69, 7.278, 16.195], [1.693, 7.751, 16.515], [1.152, 3.656, 16.695], [3.695, 6.275, 16.822], [4.883, 2.139, 17.501], [7.335, 4.728, 17.399], [6.817, 0.624, 17.763], [2.872, 1.168, 18.067], [0.29, 6.702, 18.067], [4.403, 5.51, 18.759], [1.809, 3.035, 18.736], [5.921, 3.582, 19.03], [5.383, 7.508, 19.337], [7.853, 2.05, 19.327], [1.056, 5.984, 20.017], [3.538, 0.541, 20.069], [2.982, 4.456, 20.339], [7.083, 5.018, 20.586], [4.515, 2.551, 20.634], [0.523, 1.267, 21.266], [6.018, 6.865, 21.343], [2.108, 7.385, 21.6], [1.504, 3.259, 21.851], [4.042, 5.884, 21.937]]}, "structure_relaxed_in_r2scan": {"lattice_angstrom": [[8.029, 0.0, 0.0], [0.0, 8.029, 0.0], [-3.056, -3.37, 36.647]], "species": ["P", "P", "V", "P", "P", "P", "P", "V", "P", "P", "P", "Al", "P", "P", "P", "Al", "Al", "Al", "As", "As", "As", "As", "Ga", "Ga", "Ga", "Ga", "As", "As", "As", "As", "Al", "Al", "Al", "Al", "As", "As", "As", "As", "Ga", "Ga", "Ga", "Ga", "As", "As", "As", "As", "Al", "Al", "Al", "Al", "As", "As", "As", "As", "Ga", "Ga", "Ga", "Ga", "As", "As", "As", "As", "Al", "Al", "Al", "Al", "As", "As", "As", "As", "Ga", "Ga", "Ga", "Ga", "As", "As", "As", "As", "Al", "Al", "Al", "P", "P", "V", "P", "P", "P", "P", "V", "P", "P", "P", "P", "V", "P", "P", "P", "P", "V", "P", "P", "P", "P", "V", "P", "P", "P", "P", "V", "P", "P", "P", "P", "V", "P", "P"], "cartesian_positions_angstrom": [[0.301, 5.188, -14.039], [2.763, 7.733, -14.038], [2.164, 3.638, -13.719], [3.778, 1.674, -13.475], [6.319, 4.164, -13.467], [5.052, 5.822, -12.816], [7.967, 0.589, -12.706], [1.426, 6.565, -12.458], [3.164, 4.894, -12.024], [0.824, 2.623, -11.982], [4.425, 0.888, -11.482], [6.262, 7.412, -11.612], [6.986, 3.75, -11.396], [2.48, 8.03, -10.862], [7.848, 5.827, -10.832], [5.626, 2.306, -9.947], [2.675, 5.943, -9.844], [1.714, 1.927, -9.831], [0.479, 5.812, -8.578], [7.697, 1.846, -8.54], [4.655, 6.082, -8.515], [3.761, 2.271, -8.412], [4.012, 0.009, -7.187], [7.98, 7.894, -7.114], [7.981, 3.874, -7.109], [4.014, 4.252, -7.022], [5.988, -0.006, -5.676], [6.025, 4.013, -5.644], [2.002, -0.01, -5.729], [1.969, 4.029, -5.667], [6.022, 6.022, -4.256], [6.022, 2.007, -4.256], [2.007, 6.022, -4.256], [2.007, 2.007, -4.256], [0.0, 6.022, -2.844], [0.0, 2.007, -2.844], [4.015, 6.022, -2.844], [4.015, 2.007, -2.844], [0.0, 0.0, -1.422], [0.0, 4.015, -1.422], [4.015, 0.0, -1.422], [4.015, 4.015, -1.422], [6.022, 0.0, 0.0], [6.022, 4.015, 0.0], [2.007, 0.0, 0.0], [2.007, 4.015, 0.0], [6.022, 6.022, 1.411], [6.022, 2.007, 1.411], [2.007, 6.022, 1.411], [2.007, 2.007, 1.411], [0.0, 6.022, 2.822], [0.0, 2.007, 2.822], [4.015, 6.022, 2.822], [4.015, 2.007, 2.822], [0.0, 0.0, 4.245], [0.0, 4.015, 4.245], [4.015, 0.0, 4.245], [4.015, 4.015, 4.245], [6.031, 0.012, 5.662], [6.017, 4.036, 5.659], [1.998, -0.02, 5.679], [2.012, 4.0, 5.65], [6.0, 2.03, 7.069], [2.011, 2.005, 7.079], [6.046, 6.04, 7.091], [2.006, 5.981, 7.094], [4.026, 6.103, 8.476], [8.014, 2.013, 8.464], [4.006, 2.035, 8.503], [0.013, 5.934, 8.539], [4.098, 4.089, 9.856], [7.941, 8.029, 9.84], [4.079, 0.062, 9.988], [7.915, 3.897, 10.035], [2.053, 4.374, 11.195], [6.077, 7.581, 11.278], [1.902, 0.23, 11.298], [5.92, 3.843, 11.513], [6.022, 1.432, 12.74], [1.921, 6.272, 12.712], [1.664, 1.756, 13.18], [3.029, 3.615, 13.216], [4.107, 6.044, 13.558], [5.32, 4.04, 13.881], [7.606, 2.462, 14.126], [4.823, -0.051, 14.303], [0.744, 6.3, 14.823], [3.017, 0.944, 15.021], [2.662, 4.86, 15.259], [6.727, 5.424, 15.364], [4.12, 2.901, 15.556], [0.118, 1.648, 16.131], [5.667, 7.257, 16.212], [1.675, 7.778, 16.52], [1.152, 3.642, 16.717], [3.677, 6.27, 16.818], [4.888, 2.141, 17.497], [7.34, 4.723, 17.432], [6.815, 0.614, 17.762], [2.895, 1.168, 18.079], [0.281, 6.702, 18.076], [4.381, 5.507, 18.772], [1.808, 3.034, 18.763], [5.937, 3.569, 19.042], [5.386, 7.491, 19.343], [7.862, 2.026, 19.338], [1.048, 6.004, 20.034], [3.55, 0.545, 20.087], [2.977, 4.441, 20.37], [7.098, 5.017, 20.604], [4.545, 2.533, 20.653], [0.526, 1.242, 21.28], [6.006, 6.842, 21.36], [2.12, 7.379, 21.624], [1.501, 3.234, 21.846], [4.043, 5.858, 21.979]]}}, {"contact_face": "(111)", "contact_strains_percent": [-0.5, -6.6], "area_angstrom2": 48.4, "formula": "Al15As24Ga12P34V8", "electron_barrier_eV": 1.03, "hole_barrier_eV": 0.71, "interface_energy_J_per_m2": 0.79, "k_mesh": [6, 4, 1], "largest_force_eV_per_angstrom": 0.113, "relaxation_settled": true, "thickest_mixed_layer_angstrom": 0.0, "contact_atoms": 42, "contact_atoms_over_3.6_angstrom_from_the_semiconductors": 28, "structure_from_the_learned_potential": {"lattice_angstrom": [[4.015, 4.015, 0.0], [-8.029, 4.015, 0.0], [1.817, -1.734, 37.693]], "species": ["P", "P", "P", "P", "V", "P", "V", "P", "P", "P", "P", "P", "Al", "Al", "Al", "As", "As", "As", "Ga", "Ga", "Ga", "As", "As", "As", "Al", "Al", "Al", "As", "As", "As", "Ga", "Ga", "Ga", "As", "As", "As", "Al", "Al", "Al", "As", "As", "As", "Ga", "Ga", "Ga", "As", "As", "As", "Al", "Al", "Al", "As", "As", "As", "Ga", "Ga", "Ga", "As", "As", "As", "Al", "Al", "Al", "P", "P", "P", "P", "P", "V", "P", "V", "P", "P", "P", "P", "P", "V", "P", "P", "P", "P", "V", "P", "P", "P", "P", "V", "P", "P", "P", "P", "V", "P"], "cartesian_positions_angstrom": [[-1.233, 3.491, -14.684], [2.954, 3.719, -14.316], [1.631, 2.181, -13.467], [-2.182, 6.273, -13.423], [-3.088, 4.16, -13.452], [0.02, 5.95, -13.394], [-0.288, 3.27, -12.598], [-0.841, 0.974, -12.49], [-5.071, 5.022, -12.094], [-6.552, 3.474, -11.671], [-2.086, 3.952, -11.234], [1.577, 4.18, -11.198], [-5.817, 6.223, -10.044], [-2.005, 5.904, -9.908], [-2.103, 2.08, -9.847], [0.078, 1.963, -8.657], [-3.98, 6.036, -8.468], [-0.052, 6.05, -8.437], [0.012, 3.956, -7.142], [0.017, 0.045, -7.106], [-4.044, 4.033, -7.036], [-6.042, 4.024, -5.642], [2.011, 4.016, -5.692], [-1.989, 4.003, -5.68], [-2.007, 6.022, -4.256], [2.007, 2.007, -4.256], [-2.007, 2.007, -4.256], [0.0, 6.022, -2.844], [-4.015, 6.022, -2.844], [0.0, 2.007, -2.844], [-4.015, 4.015, -1.422], [0.0, 0.0, -1.422], [0.0, 4.015, -1.422], [-6.022, 4.015, 0.0], [2.007, 4.015, 0.0], [-2.007, 4.015, 0.0], [-2.007, 6.022, 1.411], [2.007, 2.007, 1.411], [-2.007, 2.007, 1.411], [0.0, 6.022, 2.822], [-4.015, 6.022, 2.822], [0.0, 2.007, 2.822], [-4.015, 4.015, 4.245], [0.0, 0.0, 4.245], [0.0, 4.015, 4.245], [-6.02, 4.011, 5.671], [2.012, 4.008, 5.674], [-2.013, 4.014, 5.673], [-2.007, 2.005, 7.079], [-2.007, 6.023, 7.083], [2.005, 1.997, 7.084], [-4.017, 6.029, 8.495], [0.005, 5.967, 8.495], [-0.006, 2.031, 8.5], [-3.952, 3.979, 9.856], [3.932, 4.04, 9.902], [0.016, 3.996, 9.998], [-6.02, 4.051, 11.179], [-2.017, 3.933, 11.39], [2.01, 4.095, 11.491], [-2.123, 6.102, 12.559], [-5.929, 5.945, 12.68], [-2.042, 2.085, 13.178], [-3.937, 5.659, 13.978], [-0.297, 5.817, 14.084], [-6.993, 4.61, 14.619], [-1.357, 4.017, 14.845], [-1.12, 0.612, 14.978], [2.343, 2.382, 15.266], [-4.286, 2.918, 15.986], [-3.294, 4.951, 16.134], [0.238, 3.168, 16.107], [-2.452, 7.061, 16.205], [-1.126, 1.641, 16.952], [-5.128, 5.711, 17.351], [0.048, 4.497, 17.857], [-3.018, 2.504, 18.01], [-6.545, 4.214, 18.065], [-2.126, 4.544, 18.191], [2.736, 2.912, 19.142], [-4.921, 3.203, 19.198], [-0.417, 0.953, 19.193], [0.548, 2.969, 19.375], [-2.212, 5.693, 20.065], [-2.308, 1.826, 20.232], [-5.053, 4.547, 20.966], [-4.093, 6.551, 21.152], [0.415, 4.322, 21.117], [-7.242, 4.576, 21.214], [-2.362, 2.938, 22.135], [1.99, 3.289, 22.319], [-1.505, 5.021, 22.246], [-4.535, 3.037, 22.482]]}, "structure_relaxed_in_r2scan": {"lattice_angstrom": [[4.015, 4.015, 0.0], [-8.029, 4.015, 0.0], [1.827, -1.748, 37.711]], "species": ["P", "P", "P", "P", "V", "P", "V", "P", "P", "P", "P", "P", "Al", "Al", "Al", "As", "As", "As", "Ga", "Ga", "Ga", "As", "As", "As", "Al", "Al", "Al", "As", "As", "As", "Ga", "Ga", "Ga", "As", "As", "As", "Al", "Al", "Al", "As", "As", "As", "Ga", "Ga", "Ga", "As", "As", "As", "Al", "Al", "Al", "As", "As", "As", "Ga", "Ga", "Ga", "As", "As", "As", "Al", "Al", "Al", "P", "P", "P", "P", "P", "V", "P", "V", "P", "P", "P", "P", "P", "V", "P", "P", "P", "P", "V", "P", "P", "P", "P", "V", "P", "P", "P", "P", "V", "P"], "cartesian_positions_angstrom": [[-1.238, 3.481, -14.698], [2.924, 3.726, -14.333], [1.614, 2.165, -13.468], [-2.2, 6.282, -13.43], [-3.08, 4.13, -13.447], [-0.001, 5.92, -13.388], [-0.304, 3.284, -12.617], [-0.87, 0.974, -12.49], [-5.08, 5.016, -12.076], [-6.554, 3.452, -11.662], [-2.068, 3.953, -11.212], [1.542, 4.197, -11.193], [-5.808, 6.254, -10.054], [-1.978, 5.896, -9.904], [-2.09, 2.079, -9.835], [0.093, 1.961, -8.648], [-3.971, 6.029, -8.471], [-0.039, 6.052, -8.42], [0.018, 3.958, -7.13], [0.025, 0.036, -7.108], [-4.041, 4.035, -7.031], [-6.041, 4.024, -5.64], [2.018, 4.017, -5.689], [-1.989, 4.003, -5.678], [-2.007, 6.022, -4.256], [2.007, 2.007, -4.256], [-2.007, 2.007, -4.256], [0.0, 6.022, -2.844], [-4.015, 6.022, -2.844], [0.0, 2.007, -2.844], [-4.015, 4.015, -1.422], [0.0, 0.0, -1.422], [0.0, 4.015, -1.422], [-6.022, 4.015, 0.0], [2.007, 4.015, 0.0], [-2.007, 4.015, 0.0], [-2.007, 6.022, 1.411], [2.007, 2.007, 1.411], [-2.007, 2.007, 1.411], [0.0, 6.022, 2.822], [-4.015, 6.022, 2.822], [0.0, 2.007, 2.822], [-4.015, 4.015, 4.245], [0.0, 0.0, 4.245], [0.0, 4.015, 4.245], [-6.019, 4.019, 5.661], [2.013, 4.019, 5.667], [-2.013, 4.024, 5.665], [-2.005, 2.018, 7.078], [-2.002, 6.035, 7.081], [2.009, 2.006, 7.078], [-4.011, 6.042, 8.486], [0.008, 5.993, 8.496], [0.002, 2.052, 8.49], [-3.946, 4.004, 9.863], [3.941, 4.058, 9.884], [0.024, 4.019, 9.991], [-6.018, 4.088, 11.164], [-2.006, 3.964, 11.394], [2.028, 4.138, 11.46], [-2.137, 6.156, 12.571], [-5.937, 5.997, 12.675], [-2.033, 2.108, 13.193], [-3.942, 5.659, 13.959], [-0.297, 5.797, 14.076], [-6.999, 4.579, 14.593], [-1.375, 4.014, 14.858], [-1.124, 0.581, 14.94], [2.323, 2.344, 15.261], [-4.277, 2.875, 15.983], [-3.332, 4.966, 16.124], [0.226, 3.141, 16.119], [-2.437, 7.045, 16.226], [-1.13, 1.602, 16.936], [-5.126, 5.698, 17.361], [0.036, 4.471, 17.86], [-3.021, 2.489, 17.994], [-6.548, 4.195, 18.075], [-2.141, 4.546, 18.177], [2.723, 2.895, 19.146], [-4.934, 3.192, 19.207], [-0.426, 0.937, 19.196], [0.536, 2.966, 19.375], [-2.221, 5.667, 20.063], [-2.321, 1.831, 20.233], [-5.056, 4.523, 20.982], [-4.086, 6.531, 21.162], [0.413, 4.318, 21.117], [-7.251, 4.582, 21.209], [-2.35, 2.894, 22.164], [1.98, 3.28, 22.325], [-1.521, 5.015, 22.262], [-4.518, 3.033, 22.499]]}}], "notes_on_the_results": {"notes": ["the search could add or remove atoms at the chemical potentials given, as if from a reservoir, and the interface energy includes what that gained; had the two crystals been their only source, with pure elements left over or the alloy's proportions shifted, the same cells would give 1.35 J/m², or less if those elements reacted in turn", "along (001) this ordered alloy is a stack of pure planes, and the search tried only three of each face's four endings, so which parent compound's layer meets the contact, and a surplus of up to a plane, may come from that limit or from only a slight preference"]}, "run_times": ["structure search with the learned potential PET-MAD, 3 runs (93 to 202 atoms): 441 to 1,294 s each on 16 vCPUs (AMD EPYC).", "r²SCAN relaxation in our DFT code, 3 runs (93 to 202 atoms): 76 to 230 s each on 16 vCPUs (AMD EPYC).", "r²SCAN single point in our DFT code (202 atoms): 197 s on 60 vCPUs (AMD EPYC).", "r²SCAN single point in our DFT code, 2 runs (93 to 116 atoms): 105 to 120 s each on 16 vCPUs (AMD EPYC)."]}